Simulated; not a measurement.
{"formula": "LiRhO2", "space_group": "Fd-3m", "property": "phonon spectrum", "method": {"name": "harmonic phonons by finite displacements in r²SCAN", "program": "The DFT code for the forces and phonopy 4.13 for the interpolation, with our own scripts for the force constants and sums", "known_error": "In our tests of r²SCAN on insulators without moments, the highest optical frequency at Γ, without any longitudinal shift, was typically 1.3% from the measured one (91 crystals) and the entropy at 298 K 1.2% (62), with nine in ten within about 6 and 4%, but one soft polar mode was 30% too low."}, "notes": ["The force constants are from frozen waves at 3 distinct wavevectors, on a superlattice that is at least 11 Å across.", "The LO–TO splitting is from Born charges and ε∞ found by perturbation theory with r²SCAN.", "The optical frequencies at Γ are without the shift of the longitudinal modes.", "The sums over the modes are given whether or not the crystal survives to each temperature, and leave out anharmonicity and thermal expansion.", "An instability between the calculated wavevectors could be missed, as could a weak one to a uniform strain.", "The Debye temperature is that of a Debye spectrum with the same mean frequency, and can lie far from the usual one, which rests on the sound waves.", "The dispersion's lines are in the reciprocal axes of the conventional cell, and run from Γ up to the wave that doubles the primitive cell. A point with * is interpolated, which is least sure for the lowest branches, and can make a real mode imaginary. At ζ = 0 the longitudinal modes have their shift for that direction.", "The remaining notes are on the crystal's structure and ground state.", "A real form can lie above another if it is made at high pressure or temperature. DFT can also misrank two forms, as r²SCAN puts rutile above anatase, and hcp Co above bcc.", "In our tests on compounds of Rh, Ir, Pd, Pt or Au with oxygen or a halogen, the gap in r²SCAN was typically 30 to 50% narrower than HSE06's, which may itself be too wide."], "structure": {"origin_choice": 2, "cell": {"a": 8.479}, "sites": [["Li", "16c", 0, 0, 0], ["Rh", "16d", 0.5, 0.5, 0.5], ["O", "32e", 0.2571, 0.2571, 0.2571]], "relaxed_in": "r²SCAN", "starting_structure": "a calculated one from the Materials Project"}, "values": {"has_imaginary_modes": false, "highest_frequency_cm-1": 621, "optical_frequencies_at_gamma_cm-1": [135, 135, 135, 172, 172, 172, 232, 232, 232, 255, 255, 255, 255, 255, 299, 299, 299, 301, 320, 320, 386, 411, 411, 411, 439, 439, 441, 441, 441, 466, 466, 469, 469, 469, 473, 473, 473, 501, 501, 501, 527, 531, 538, 538, 538], "highest_longitudinal_frequency_at_gamma_cm-1": 621, "frequencies_at_zone_boundary_cm-1": {"L": [85, 85, 129, 129, 151, 161, 161, 163, 221, 230, 230, 232, 237, 249, 249, 262, 262, 286, 286, 289, 298, 298, 347, 364, 412, 412, 417, 417, 419, 442, 454, 462, 462, 472, 472, 480, 480, 482, 482, 500, 501, 515, 515, 537, 540, 540, 584, 599], "X": [100, 100, 141, 141, 156, 156, 178, 178, 208, 208, 208, 208, 249, 249, 254, 254, 267, 267, 276, 276, 299, 299, 310, 310, 411, 411, 420, 420, 441, 441, 450, 450, 450, 450, 473, 473, 492, 492, 493, 493, 524, 524, 525, 525, 550, 550, 578, 578]}, "dispersion_cm-1": {"(ζ, 0, 0)": {"ζ = 0": [0, 0, 0, 135, 135, 172, 172, 172, 173, 232, 232, 232, 255, 255, 255, 255, 264, 299, 299, 301, 320, 320, 344, 386, 411, 411, 411, 439, 439, 441, 441, 441, 466, 466, 469, 469, 469, 473, 473, 491, 501, 501, 527, 531, 538, 538, 538, 621], "ζ = 1/2*": [69, 69, 93, 139, 139, 167, 167, 182, 197, 236, 236, 239, 242, 242, 242, 246, 276, 289, 289, 289, 300, 309, 331, 355, 406, 408, 408, 425, 430, 446, 446, 463, 464, 464, 473, 475, 484, 484, 488, 488, 507, 507, 514, 535, 544, 544, 559, 609], "ζ = 1": [100, 100, 141, 141, 156, 156, 178, 178, 208, 208, 208, 208, 249, 249, 254, 254, 267, 267, 276, 276, 299, 299, 310, 310, 411, 411, 420, 420, 441, 441, 450, 450, 450, 450, 473, 473, 492, 492, 493, 493, 524, 524, 525, 525, 550, 550, 578, 578]}, "(ζ, ζ, 0)": {"ζ = 0": [0, 0, 0, 135, 135, 172, 172, 172, 173, 232, 232, 232, 255, 255, 255, 255, 264, 299, 299, 301, 320, 320, 344, 386, 411, 411, 411, 439, 439, 441, 441, 441, 466, 466, 469, 469, 469, 473, 473, 491, 501, 501, 527, 531, 538, 538, 538, 621], "ζ = 1/2*": [70, 95, 137, 139, 146, 153, 166, 176, 197, 219, 235, 236, 245, 248, 253, 260, 269, 270, 283, 287, 300, 315, 333, 338, 404, 416, 417, 421, 440, 441, 444, 448, 454, 469, 474, 483, 484, 488, 499, 499, 500, 507, 515, 535, 544, 555, 565, 597], "ζ = 1": [100, 100, 141, 141, 156, 156, 178, 178, 208, 208, 208, 208, 249, 249, 254, 254, 267, 267, 276, 276, 299, 299, 310, 310, 411, 411, 420, 420, 441, 441, 450, 450, 450, 450, 473, 473, 492, 492, 493, 493, 524, 524, 525, 525, 550, 550, 578, 578]}, "(ζ, ζ, ζ)": {"ζ = 0": [0, 0, 0, 135, 135, 172, 172, 172, 173, 232, 232, 232, 255, 255, 255, 255, 264, 299, 299, 301, 320, 320, 344, 386, 411, 411, 411, 439, 439, 441, 441, 441, 466, 466, 469, 469, 469, 473, 473, 491, 501, 501, 527, 531, 538, 538, 538, 621], "ζ = 1/4*": [44, 44, 101, 140, 140, 162, 170, 170, 197, 232, 242, 242, 244, 244, 255, 255, 260, 291, 291, 299, 309, 309, 346, 366, 399, 399, 421, 427, 439, 439, 457, 457, 463, 463, 471, 471, 477, 487, 495, 495, 496, 496, 516, 534, 540, 540, 561, 612], "ζ = 1/2": [85, 85, 129, 129, 151, 161, 161, 163, 221, 230, 230, 232, 237, 249, 249, 262, 262, 286, 286, 289, 298, 298, 347, 364, 412, 412, 417, 417, 419, 442, 454, 462, 462, 472, 472, 480, 480, 482, 482, 500, 501, 515, 515, 537, 540, 540, 584, 599]}}, "density_of_states": {"bin_width_cm-1": 40, "percent_of_modes": [0, 1, 3, 7, 6, 8, 12, 9, 3, 1, 11, 13, 14, 7, 3, 1]}, "mean_frequency_cm-1": 353, "mean_frequency_by_element_cm-1": {"Li": 260, "Rh": 256, "O": 448}, "debye_temperature_of_the_mean_frequency_K": 677, "widest_gap_cm-1": 11, "branch_groups": [{"branches": 24, "range_cm-1": [0, 386], "kinetic_energy_percent": {"Li": 47, "Rh": 40, "O": 14}}, {"branches": 24, "range_cm-1": [397, 621], "kinetic_energy_percent": {"O": 86, "Rh": 10}}], "zero_point_energy_meV_per_atom": 65.7, "vibrational_free_energy_meV_per_atom": {"50 K": 66, "100 K": 65, "200 K": 57, "298 K": 43, "600 K": -38, "1000 K": -200}, "vibrational_entropy_J_per_K_mol_atoms": {"50 K": 0.7, "100 K": 3.3, "200 K": 10.7, "298 K": 17.6, "600 K": 32.7, "1000 K": 44.9}, "isochoric_heat_capacity_J_per_K_mol_atoms": {"50 K": 1.8, "100 K": 6.5, "200 K": 15.0, "298 K": 19.3, "600 K": 23.3, "1000 K": 24.3}, "isochoric_specific_heat_at_298_K_J_per_g_K": 0.545, "mean_on_site_force_constant_N_per_m": {"Li": 30, "Rh": 501, "O": 200}, "rms_displacement_along_one_axis_at_298_K_Å": {"Li": 0.154, "Rh": 0.06, "O": 0.078}, "rms_displacement_along_one_axis_at_0_K_Å": {"Li": 0.102, "Rh": 0.03, "O": 0.053}}, "ground_state": {"method": "r²SCAN", "program": "dft", "energy_above_hull_meV_per_atom": 8, "magnetic_order": "none"}, "notes_on_the_results": {"notes": ["The zone's boundary is listed only where a wave doubles the cell. The softest mode there has 74% of its kinetic energy on Rh and 24% on O, and moves the atoms mostly across the wavevector.", "The remaining notes are on the crystal's structure and ground state.", "The crystal lies 8 meV per atom above another structure of this formula, a measured one (COD 1008161) in space group R-3m."]}, "run_times": {"this_property": ["r²SCAN single point (16 atoms, 6×6×6 k-mesh): 9 s on 4 vCPUs (Intel Xeon).", "r²SCAN single point, 16 runs: from 14 s (16 atoms, 6×6×6 k-mesh) to 74 s (32 atoms, 108 k-points) on 16 vCPUs (Intel Xeon), summing to 9.2 min.", "r²SCAN DFPT permittivity and Born charges with their ground state (16 atoms, 5×5×5 k-mesh, further k-points of its own for the field's response): 15 s on 16 vCPUs (Intel Xeon).", "phonopy, phonon spectrum and thermal properties from given force constants (16 atoms): 6 s on 4 vCPUs (Intel Xeon).", "phonopy, phonon density of states from given force constants (16 atoms): 3 s on 4 vCPUs (Intel Xeon).", "phonopy, phonon dispersion from given force constants (16 atoms): 2 s on 4 vCPUs (Intel Xeon).", "Together these used 2.5 vCPU-hours."]}}